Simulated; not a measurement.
{"formula": "Na2In2SiS6", "space_group": "Cc", "property": "relaxed structure and ground state", "method": {"name": "BLYP", "program": "dft", "in_general": "The crystal is relaxed with density functional theory in a plane-wave PAW code, using BLYP, a GGA functional, with spin. DFT starts from a learned potential's guess (PET-MAD or PET-OMat) where that lies near the starting structure, and from the starting structure too where the guess goes far. A few collinear magnetic orders are tried wherever a moment survives, and the relaxation keeps the starting symmetry unless such an order lowers it. All this is at 0 K, for perfectly ordered crystals, without zero-point energy, spin–orbit coupling, a Hubbard U or long-range dispersion forces."}, "values": {"volume_Å3_per_atom": 27.7, "density_g_per_cm3": 2.7, "formation_energy_eV_per_atom": -0.906, "band_gap_eV": 2.0, "least_direct_gap_eV": 2.0, "magnetic_order": "none"}, "structure": {"cell": {"a": 12.448, "b": 8.093, "c": 12.743, "beta": 108.29}, "sites": [["Na", "4a", 0, 0.0746, 0], ["Na", "4a", 0.2219, 0.2926, 0.6787], ["In", "4a", 0.0416, 0.411, 0.3178], ["In", "4a", 0.3628, 0.0514, 0.0166], ["Si", "4a", 0.2965, 0.2118, 0.2605], ["S", "4a", 0.0236, 0.2792, 0.4903], ["S", "4a", 0.2273, 0.0023, 0.3213], ["S", "4a", 0.226, 0.2227, 0.0833], ["S", "4a", 0.2512, 0.4385, 0.3298], ["S", "4a", 0.4214, 0.2049, 0.6344], ["S", "4a", 0.4793, 0.2166, 0.3115]], "relaxed_in": "BLYP", "starting_structure": "a measured one from the Crystallography Open Database", "before_relaxation": {"space_group": "Cc", "cell": {"a": 11.983, "b": 7.786, "c": 12.126, "beta": 108.15}, "sites": [["Na", "4a", 0, 0.0696, 0], ["Na", "4a", 0.2175, 0.3169, 0.661], ["In", "4a", 0.0348, 0.4168, 0.3085], ["In", "4a", 0.3516, 0.0585, 0.0054], ["Si", "4a", 0.2909, 0.22, 0.2539], ["S", "4a", 0.0159, 0.2791, 0.4813], ["S", "4a", 0.216, 0.0031, 0.3085], ["S", "4a", 0.2194, 0.2454, 0.0715], ["S", "4a", 0.2478, 0.4441, 0.3333], ["S", "4a", 0.4147, 0.1982, 0.623], ["S", "4a", 0.4765, 0.2237, 0.3024]]}}, "measured": ["Measured at an unlisted temperature: a = 11.983 Å, b = 7.786 Å, c = 12.126 Å and β = 108.15° (Yohannan and Vidyasagar, Journal of Solid State Chemistry, 2016; COD 1561502). The relaxed volume is 13.4% larger. In the measured cell, the relaxed fractional coordinates put every atom within 0.23 Å of its measured place."], "notes_on_the_results": {"notes": ["Relaxed Na₂In₂SiS₆: space group Cc, 22 atoms in the primitive cell, 27.70 Å³ per atom, 2.70 g/cm³", "Neighbours: Na1 has 5 S at 2.85 to 3.18 Å [distorted NaS₅ trigonal bipyramid]. Na2 has 4 S (1 at 2.81, 2 at 2.85 and 1 at 2.99 Å) [NaS₄ tetrahedron, angles 94 to 119°]. In1 and In2 have 4 S at 2.52 to 2.59 Å [InS₄ tetrahedron, angles 96 to 117°]. Si has 4 S (2 at 2.15, 1 at 2.16 and 1 at 2.19 Å) [SiS₄ tetrahedron, angles 104 to 114°]. S1 and S5 have 2 In at 2.52 to 2.53 Å (100 to 103° apart) and 2 Na at 2.81 to 2.88 Å. S2, S3 and S6 have 1 Si at 2.15 to 2.16 Å, 1 In at 2.54 to 2.59 Å and 1 Na at 2.88 to 2.99 Å. S4 has 1 Si at 2.19 Å, 1 In at 2.58 Å and 2 Na at 2.85 and 3.18 Å. The shortest In–Si distance is 3.69 Å, Na–Si 3.72 Å and In–In 3.87 Å.", "DFT ends in this structure both from the starting structure and from a learned potential's guess.", "Formation energy: −0.906 eV per atom, from bcc Na (space group Im-3m), tetragonal In (space group I4/mmm), Si (space group Fd-3m) and orthorhombic S₈ (space group Fddd).", "Magnetism: no moments survive from a start with parallel spins.", "Band gap (BLYP): 2.00 eV, direct, at Γ."]}, "run_times": {"this_calculation": ["The learned potential PET-MAD, first guess at the structure, which DFT may not use (22 atoms): 13 s on 4 vCPUs (AMD EPYC).", "BLYP single point, 2 runs (22 atoms, 24 k-points, spin-polarised): 36 to 37 s each on 4 vCPUs (AMD EPYC).", "BLYP single point (22 atoms, 75 k-points): 14 s on 16 vCPUs (AMD EPYC).", "BLYP relaxation (22 atoms, 24 k-points, 9 steps): 23 s on 16 vCPUs (Intel Xeon).", "BLYP relaxation (22 atoms, 15 k-points, 7 steps): 28 s on 4 vCPUs (AMD EPYC).", "BLYP single point with band energies (22 atoms, 18 k-points, bands at 50 k-points): 14 s on 16 vCPUs (AMD EPYC).", "BLYP single point with band energies (22 atoms, 18 k-points, bands at 5 k-points): 26 s on 4 vCPUs (AMD EPYC).", "Together these used 23 vCPU-minutes."]}}